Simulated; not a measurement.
{"film": "amorphous InGaZnO₄ (cooled at 3 K/ps)", "atoms_in_a_cell": {"In": 24, "Ga": 24, "Zn": 24, "O": 96}, "method": "Plane-wave PAW calculations in our DFT code, on periodic amorphous cells of about 72 metal atoms, which a learned potential quenched and r²SCAN relaxed. The other methods are single points there, and the nuclei are at rest. DD-PBE0 has 1/ε∞ of exact exchange, and HISS is a double range-separated hybrid. DD-RSH-CAM has Thomas and Fermi's range here, counting the d shells, which isn't fitted to ε(q) as the published method's is. In the gaps that share is 0.275 and that range 1.29 Å⁻¹, while for ε∞ DD-PBE0's share is 1.11 over r²SCAN's ε∞ of the cell. The structures are from the one k-point (¼, ¼, ¼), and the levels and masses from a 2×2×2 mesh that includes Γ. Permittivities are by perturbation theory, with the field on a shifted 2×2×2 mesh. The middle of the smooth cutoff is at 540 eV, or 510 in the hybrids and 570 in TASK, and the ageing's trials were at 330.", "film's_making": "The film is modelled by 8 cubic, periodic and stoichiometric cells of 168 atoms, with no surface and no hydrogen of their own. A learned potential cooled each from a melt, at 3 K/ps from 1,900 to 700 K, at no pressure. r²SCAN relaxed the cells to zero pressure, though a cube keeps a shear stress of about 1 GPa, and aged them: it put a vacancy (neutral, and +2) or a proton at each O, or a hydride beside each metal atom, relaxed, undid that and relaxed again, and kept any form that was over 0.04 eV lower with no O–O or metal–metal bond. A wider search can still find lower ones. A sputtered or ALD film isn't made so, and its structure may differ.", "definitions": "The gap is from the highest filled level to the lowest empty one. The former is a localised tail state, so it isn't a Tauc gap. An edge's zero is the electrostatic potential within 0.5 Å of the O nuclei, less the free atom's, as a mean. It depends on the PAW datasets, so only changes between films in one method mean anything. Those aren't band offsets, since the zero moves with O's neighbours, as a core level does. The mass is the mean of three at the conduction band's minimum, with no carriers. The ions' part is harmonic and at fixed strain, and one soft mode can raise it greatly, so a film's is its cells' median. A metal atom is bonded to each O within 2.65 Å for In, 2.4 for Ga and 2.5 for Zn. The number of atoms that a state is spread over is the inverse of the sum of their shares' squares. Bragg strength is the mean of the three largest |⟨exp(ik·r)⟩|², and crystal-like atoms are counted by Steinhardt's q₆, each for the more ordered of the cations and the anions. A cell that passed 0.35 or 25% was dropped.", "known_errors": "In one cell of InGaZnO₄, Γ alone gave gaps within 0.05 eV (1.1%) of this mesh's in r²SCAN, TASK, HSE06, PBE0, DD-RSH-CAM and G₀W₀, and finer meshes raised r²SCAN's ε∞ by 0.4%. G₀W₀'s gap there, at Γ, was 21% wider from HSE06 than from r²SCAN. Before any ageing, eight cells of InGaZnO₄ that were three times as large had mean gaps at Γ 11 ± 4% narrower in r²SCAN and 7 ± 2% in HSE06 than eight of this size (with standard errors). So the gap isn't converged in size, probably since a larger cell holds a deeper tail state. In r²SCAN those cells were 1.3 ± 0.8% denser, and their mean bonds 0.1 to 0.2% longer. For ten cells drawn at random across the films, r²SCAN in VASP (at 600 eV, with its own PAW datasets) gave gaps at Γ 1.2 to 2.7% narrower than our DFT code's, and pressures of 0.8 to 1.1 GPa, which our DFT code's stiffnesses turn into 0.8 to 1.2% more volume. With harder datasets, at 750 eV and Γ alone, one of them had −0.6 GPa.", "lab_check": "Against measured films, r²SCAN's densities of InGaZnO₄, In₂O₃ and Ga₂O₃ were 2.3% off and the peaks of six bond lengths 0.9% (root mean squares), within our bars of 5 and 2%. Ten measured gaps, of eight compositions from In:Ga:Zn 1:0:1 to Ga₂O₃, were compared with the nearest of ours. On average HSE06's were 21% too narrow, which misses our bar of 15%, r²SCAN's 56%, TASK's 25% and those of G₀W₀ on r²SCAN 6%, while HISS's were 8% too wide, DD-PBE0's 9% and DD-RSH-CAM's 34%. A measured gap is an extrapolated onset, which leaves out the tail states that set these. HSE06's changes with composition were off by 18% of the measured changes (0.14 eV), within our bar of 50%. With no bar set, for InGaZnO₄ and Ga₂O₃ the root of DD-PBE0's ε∞ was 3 to 5% under the refractive index at 620 to 980 nm, and that ε∞ with the ions' part was 1 and 10% over the static permittivity. The masses and edges weren't checked.", "cell": 4, "structure_in_r²SCAN": {"cube's_side_Å": 12.7568, "positions_Å": ["In 6.653 10.483 6.676", "In 3.133 9.162 6.762", "In 4.888 12.270 8.643", "In 9.343 10.966 2.647", "In 6.239 11.663 1.284", "In 0.961 7.145 8.184", "In 3.591 0.750 2.487", "In 12.695 10.538 6.877", "In 0.515 5.726 4.260", "In 1.983 10.577 3.344", "In 1.404 5.316 11.196", "In 2.062 1.913 9.544", "In 9.303 12.065 11.876", "In 1.157 7.401 1.481", "In 11.119 3.304 3.300", "In 10.274 6.905 2.696", "In 11.891 10.152 1.174", "In 10.944 7.049 11.966", "In 9.368 0.843 5.694", "In 8.311 12.441 8.828", "In 5.878 10.411 11.180", "In 0.442 9.140 11.130", "In 3.007 12.512 6.207", "In 3.289 7.984 10.407", "Ga 9.313 3.125 8.054", "Ga 11.449 4.590 9.863", "Ga 3.791 4.909 9.119", "Ga 1.287 2.288 4.447", "Ga 3.893 7.154 3.663", "Ga 12.739 1.063 7.004", "Ga 2.079 2.187 12.495", "Ga 11.201 7.668 6.175", "Ga 4.237 8.758 1.085", "Ga 1.992 11.092 9.422", "Ga 6.405 2.728 9.046", "Ga 5.602 4.053 11.484", "Ga 11.088 10.617 9.565", "Ga 8.409 4.363 1.312", "Ga 7.101 6.073 3.544", "Ga 8.580 9.020 0.428", "Ga 0.283 12.487 11.456", "Ga 3.106 5.542 6.221", "Ga 12.046 9.273 4.051", "Ga 8.277 7.484 6.957", "Ga 11.743 12.477 4.121", "Ga 4.789 3.902 4.020", "Ga 10.941 1.292 9.613", "Ga 5.017 0.942 11.679", "Zn 5.311 7.179 6.810", "Zn 7.280 8.791 3.712", "Zn 10.725 2.814 12.470", "Zn 12.505 1.010 1.619", "Zn 12.565 4.708 0.927", "Zn 10.320 7.529 9.122", "Zn 9.649 10.608 6.261", "Zn 10.317 4.758 6.189", "Zn 6.280 7.338 11.617", "Zn 2.565 4.287 2.026", "Zn 6.288 1.159 6.598", "Zn 6.706 12.443 4.068", "Zn 3.867 2.819 7.074", "Zn 4.801 10.326 4.049", "Zn 2.557 10.681 0.084", "Zn 6.990 4.423 6.429", "Zn 0.704 4.026 7.521", "Zn 7.735 2.822 3.952", "Zn 5.249 5.633 1.228", "Zn 8.449 5.010 10.688", "Zn 5.757 2.536 1.417", "Zn 8.277 2.100 11.682", "Zn 8.945 1.261 1.998", "Zn 8.045 9.364 9.704", "O 9.616 1.139 0.217", "O 7.679 9.699 1.916", "O 9.592 1.965 3.755", "O 10.967 2.904 10.568", "O 2.585 3.661 8.382", "O 7.345 1.217 5.020", "O 11.782 2.974 1.311", "O 8.273 9.185 6.309", "O 1.277 5.668 6.438", "O 1.196 7.360 10.451", "O 11.954 7.386 4.512", "O 8.468 7.793 8.777", "O 3.435 1.759 11.298", "O 7.626 2.760 1.929", "O 11.438 0.598 5.814", "O 1.348 3.224 11.154", "O 4.793 12.162 10.693", "O 2.553 2.365 1.476", "O 4.166 5.254 2.890", "O 1.053 12.310 6.978", "O 8.758 3.466 6.301", "O 12.388 8.267 0.159", "O 1.098 8.865 6.601", "O 11.150 9.454 5.718", "O 5.038 3.728 9.762", "O 6.385 2.241 11.287", "O 11.757 7.583 7.900", "O 11.648 4.480 4.878", "O 2.505 10.001 10.862", "O 8.511 7.243 3.768", "O 3.428 5.805 10.652", "O 4.962 2.312 3.194", "O 7.226 11.735 12.184", "O 12.067 5.267 11.821", "O 2.917 7.777 8.362", "O 0.139 11.010 4.506", "O 8.942 3.891 12.356", "O 0.561 9.258 2.588", "O 5.062 12.040 3.055", "O 4.382 5.588 7.561", "O 9.253 10.879 10.026", "O 4.894 3.940 0.369", "O 12.212 6.161 2.193", "O 3.817 9.004 2.916", "O 7.880 12.454 2.412", "O 0.895 2.509 6.263", "O 5.875 3.001 7.191", "O 6.559 0.928 8.642", "O 2.516 8.630 0.392", "O 5.185 9.059 6.794", "O 10.106 5.939 10.292", "O 6.699 10.837 8.945", "O 6.719 5.505 11.307", "O 12.631 1.642 8.740", "O 0.396 10.893 12.394", "O 12.585 1.414 3.536", "O 5.200 7.365 0.511", "O 3.444 1.095 7.935", "O 5.161 0.752 0.748", "O 9.759 6.587 6.341", "O 11.095 8.854 10.491", "O 5.226 8.560 10.509", "O 4.790 10.371 0.338", "O 5.801 7.367 3.715", "O 1.629 12.690 10.228", "O 7.119 5.554 1.772", "O 2.420 11.798 1.741", "O 1.328 3.890 3.542", "O 0.347 5.131 9.149", "O 2.060 6.829 3.288", "O 5.222 12.261 6.495", "O 6.964 6.309 6.559", "O 9.738 4.789 2.513", "O 10.644 9.239 2.790", "O 9.535 7.440 0.675", "O 1.672 5.396 0.624", "O 6.665 10.473 4.513", "O 7.607 8.865 11.635", "O 9.863 10.481 0.419", "O 3.637 3.918 5.456", "O 8.260 12.023 6.784", "O 3.226 10.983 8.086", "O 9.936 11.769 4.495", "O 6.612 4.417 4.402", "O 10.805 4.184 8.088", "O 9.804 1.335 7.997", "O 9.072 0.859 10.401", "O 3.139 10.662 5.089", "O 2.586 0.933 4.440", "O 11.406 12.381 10.585", "O 0.286 10.306 9.256", "O 10.889 11.083 7.807", "O 3.667 7.144 5.508", "O 11.470 12.071 2.202", "O 0.597 1.008 12.687", "O 8.024 3.603 9.277"], "greatest_shear_stress_from_being_held_cubic_GPa": 1.8}, "network_in_r²SCAN": {"percent_of_atoms_by_their_number_of_bonds": {"In": {"5": 17, "6": 83}, "Ga": {"4": 71, "5": 29}, "Zn": {"4": 92, "5": 8}, "O": {"3": 46, "4": 53, "5": 1}}, "bonds'_quartiles_Å": {"In–O": [2.124, 2.186, 2.251], "Ga–O": [1.84, 1.859, 1.928], "Zn–O": [1.952, 1.997, 2.041]}, "percent_of_linked_polyhedra_that_share": {"a corner": 82, "an edge": 18, "a face": 1}, "radius_of_a_cell's_widest_void_to_the_nuclei_Å": 2.5, "Bragg_strength": 0.23, "percent_of_crystal-like_atoms": 1, "mean_Bader_charges_e": {"In": 1.95, "Ga": 1.93, "Zn": 1.32, "O": -1.3}}, "edge_states_in_HSE06": {"highest_filled": {"atoms_that_it_is_spread_over": 17, "percent_on": {"In": 4, "Ga": 1, "Zn": 8, "O": 86}}, "lowest_empty": {"atoms_that_it_is_spread_over": 151, "percent_on": {"In": 22, "Ga": 13, "Zn": 14, "O": 51}}}, "warnings_on_these_values": ["permittivities: soft_polar_mode"], "values": {"gap, in eV": {"r²SCAN": 1.55, "TASK": 2.51, "HSE06": 2.65, "HISS": 3.59, "DD-PBE0": 3.59, "DD-RSH-CAM": 4.36, "G₀W₀ on r²SCAN": 3.07}, "valence edge against a reference at the O atoms, in eV": {"r²SCAN": -10.28, "TASK": -10.8, "HSE06": -11.11, "HISS": -12.12, "DD-PBE0": -11.7, "DD-RSH-CAM": -12.48}, "conduction edge against a reference at the O atoms, in eV": {"r²SCAN": -8.74, "TASK": -8.29, "HSE06": -8.45, "HISS": -8.53, "DD-PBE0": -8.11, "DD-RSH-CAM": -8.12}, "electron's effective mass, in m₀": {"r²SCAN": 0.228, "TASK": 0.28, "HSE06": 0.252}, "optical permittivity ε∞": {"r²SCAN": 4.1, "DD-PBE0": 3.71}, "ions' part of the static permittivity": {"r²SCAN": 8.8}, "density, in g/cm³": {"r²SCAN": 6.03}, "mean In–O bond, in Å": {"r²SCAN": 2.202}, "mean Ga–O bond, in Å": {"r²SCAN": 1.887}, "mean Zn–O bond, in Å": {"r²SCAN": 1.996}, "mean number of bonds of In": {"r²SCAN": 5.83}, "mean number of bonds of Ga": {"r²SCAN": 4.29}, "mean number of bonds of Zn": {"r²SCAN": 4.08}, "mean number of bonds of O": {"r²SCAN": 3.55}}, "ageing_in_r²SCAN": {"trials": 360, "of_which_lowered_the_cell": 0, "lower_forms_taken": 0, "each_cell's_fall_in_energy_eV": [0.0], "like_trials_afterwards_at_random_sites": 24, "falls_of_over_0.04_eV_in_those": []}, "note_on_the_runs": "A run of the ageing, or of its test, holds dozens to hundreds of relaxations, of which only the longest gives the steps and atoms below. A figure in a warning there is one run's.", "run_times": ["anneals by molecular dynamics, and relaxations with a learned potential, and not DFT, 35 runs (168 atoms): 156 to 1,033 s each on one shared H100.", "r²SCAN relaxation of the atoms and the volume, in our DFT code (168 atoms): 9 s on one H200.", "r²SCAN relaxations that age the cell, in our DFT code (167 atoms): 1,010 s on one H200.", "permittivities by perturbation theory, in r²SCAN and then DD-PBE0, in our DFT code (168 atoms): 166 s on one H200.", "single points in r²SCAN, TASK, HSE06, HISS, DD-PBE0, DD-RSH-CAM, with the search for lower states, in our DFT code (168 atoms): 184 s on one H200.", "G₀W₀ on r²SCAN, in our DFT code (168 atoms): 40 s on one H200.", "effective masses by perturbation theory, in r²SCAN, TASK and HSE06, in our DFT code (168 atoms): 22 s on one H200.", "r²SCAN relaxations that test the cell's ageing, in our DFT code (167 atoms): 79 s on one H200."]}